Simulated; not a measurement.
{"formula": "GdS2", "space_group": "P2_1/c", "property": "electric field gradients and quadrupole couplings", "method": {"name": "r²SCAN", "program": "dft", "known_error": "In our tests on 74 crystals, none a known magnet or with a U, 83 quadrupole couplings lay typically 10% from the measured ones, but small ones can be far off, and in four salts with nearly degenerate d orbitals Fe's Mössbauer splittings were mostly 1.6 to 3 times too large."}, "notes": ["The gradients are for atoms at rest. Vzz is the tensor's principal value of largest size. A coupling is the size of eQVzz/h, for the isotope's tabulated quadrupole moment Q (Stone, IAEA, INDC(NDS)-0833, 2021). A site's number counts its element's sites in the structure's order.", "Spin–orbit coupling is left out, which can move the gradients at and beside Gd. In our tests it moved some heavy elements' by next to nothing, and Bi's in Bi₂Se₃ by over half.", "The gradient at Gd is less sure than the known error says: in our tests on three metals, Gd's was 0.4 to 1.6 times the measured one.", "The gradients are those of the magnetic state, whose order, uneven filling of the orbitals or slight distortion can give a site a gradient or an asymmetry that the structure's symmetry forbids. Where it makes a site's atoms differ, the largest is given. An NQR line leaves out the hyperfine field of that order, which would split it.", "The remaining notes are on the crystal's structure and ground state.", "r²SCAN can choose the wrong magnetic order, or give one to a crystal that really has none."], "caution": "Some of these results are doubtful; see the notes after them.", "structure": {"cell": {"a": 7.956, "b": 3.952, "c": 7.915, "beta": 90.15}, "sites": [["Gd", "4e", 0.2243, 0.2112, 0.3706], ["S", "4e", 0.1321, 0.7377, 0.1257], ["S", "4e", 0.4967, 0.6584, 0.3906]], "relaxed_in": "r²SCAN", "starting_structure": "a calculated one from the Materials Project"}, "values": {"sites": {"Gd": {"Vzz_1e21_V_per_m2": -7.54, "asymmetry": 0.83, "isotope": "155Gd", "quadrupole_coupling_size_MHz": 231, "highest_NQR_line_MHz": 128}, "S1": {"Vzz_1e21_V_per_m2": -3.07, "asymmetry": 0.66, "Vzz_axis": "along a (towards a neighbouring Gd)", "isotope": "33S", "quadrupole_coupling_size_MHz": 5.15, "highest_NQR_line_MHz": 2.76}, "S2": {"Vzz_1e21_V_per_m2": 22.8, "asymmetry": 0.2, "Vzz_axis": "towards a neighbouring S", "isotope": "33S", "quadrupole_coupling_size_MHz": 38.2, "highest_NQR_line_MHz": 19.2}}}, "ground_state": {"method": "r²SCAN", "program": "dft", "energy_above_hull_meV_per_atom": 5, "magnetic_order": "antiferromagnetic"}, "notes_on_the_results": {"notes": ["By Löwdin's projections, S1's p orbital along the axis of Vzz holds 1.63 electrons, and the two across it 1.57 each on average; S2's p orbital along the axis of Vzz holds 1.09 electrons, and the two across it 1.65 each on average. These counts move charge from anions to cations, so they compare only between sites with like neighbours, and to about 0.03 electron. In our tests such counts followed large changes of a gradient, but not always those of about 10%.", "Where the asymmetry is near 1, Vzz's sign and axis say little.", "The remaining notes are on the crystal's structure and ground state.", "At its size, the gap in r²SCAN is typically 20 to 40% too narrow, by our tests, and can be under half the real one."]}, "run_times": {"this_property": ["r²SCAN single point with electric field gradients (12 atoms, 168 k-points, spin-polarised): 39 s on 16 vCPUs (AMD EPYC).", "r²SCAN single point (12 atoms, 168 k-points, spin-polarised): 42 s on 16 vCPUs (AMD EPYC).", "Together these used 22 vCPU-minutes."]}}